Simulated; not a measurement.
{"formula": "Ce3Hf2ZrP6", "space_group": "C2/m", "property": "plasma frequency and Fermi velocity", "method": {"name": "r²SCAN", "program": "The DFT code and BoltzTraP2 26.3.1", "known_error": "In our tests on 28 metals, its plasma frequencies missed the measured ones by 13% in the median and were mostly too high, most of all in the magnets Fe and FeSn, at 1.7 and 2.6 times the measured."}, "notes": ["BoltzTraP2 interpolated the bands from 3604 irreducible k-points. The sums over the Fermi surface are at 300 K, without spin–orbit coupling. The plasma frequency is Drude's, unscreened. All electrons are taken to have one mean free path λ, which isn't calculated. Correlations that make electrons heavier are left out.", "These are the figures of the magnetic order that is given, and can change much with that order.", "Where Ce's 4f states lie at the Fermi level, their correlation can make the real velocity and plasma frequency far lower.", "The remaining notes are on the crystal's structure and ground state.", "r²SCAN leaves the 4f electron of trivalent Ce at the Fermi level, which can make an insulator a metal. A partly filled 4f shell has several states in r²SCAN, and a calculation can end in one that is up to 0.1 eV per atom above the lowest.", "r²SCAN can give a metal moments that are too large, or that the real one lacks, and can choose the wrong order."], "caution": "The crystal's structure or ground state is in some doubt; see the notes after the results.", "structure": {"cell": {"a": 6.729, "b": 11.685, "c": 6.893, "beta": 109.12}, "sites": [["Ce", "2a", 0, 0, 0], ["Ce", "4g", 0, 0.3342, 0], ["Hf", "4h", 0, 0.1669, 0.5], ["Zr", "2d", 0, 0.5, 0.5], ["P", "4i", 0.2382, 0, 0.7221], ["P", "8j", 0.2426, 0.3321, 0.7228]], "relaxed_in": "r²SCAN", "starting_structure": "a calculated one from the Alexandria database"}, "values": {"plasma_frequency_eV": 3.49, "rms_fermi_velocity_1e5_m_per_s": 3.89, "resistivity_times_mean_free_path_1e-16_ohm_m2": 19.7, "lowest_plasma_frequency_eV": 2.99, "highest_plasma_frequency_eV": 3.77, "resistivity_times_mean_free_path_along_best_axis_1e-16_ohm_m2": 16.9, "resistivity_times_mean_free_path_along_worst_axis_1e-16_ohm_m2": 27.4, "spin_polarisation_of_current_percent": -53}, "ground_state": {"method": "r²SCAN", "program": "dft", "energy_above_hull_meV_per_atom": 11, "magnetic_order": "ferromagnetic", "kind_of_order_is_decided_in_this_method": false}, "notes_on_the_results": {"notes": ["The plasma frequency is 3.77 eV at 2° from a, 3.67 along b and 2.99 at 2° from the normal to the ab plane, with a root mean square of 3.49.", "The resistivity times λ is 16.9 × 10⁻¹⁶ Ω m² at 3° from a, 17.6 along b and 27.4 at 3° from the normal to the ab plane, with a harmonic mean of 19.7.", "The mean plasma frequency is 1.70 eV for the majority spin and 3.05 eV for the minority spin, which add in squares. In these sums the two spins have 0.47 and 0.19 states per eV and atom, with root-mean-square velocities of 2.25 and 6.29 × 10⁵ m/s. With one relaxation time, the current's spin polarisation is 53%, in favour of the minority spin.", "The remaining notes are on the crystal's structure and ground state.", "The magnetic order is undecided, since the lowest states are too close to rank with confidence.", "A distortion to a lower symmetry strains the crystal by up to 0.2%, which is averaged out in the structure that is given."]}, "run_times": {"this_property": ["r²SCAN single point with band energies, 12 runs (12 atoms, 392 k-points, spin-polarised): from 93 s (bands at 721 k-points) to 9.0 min (bands at 631 k-points) on 16 vCPUs, summing to 45 min.", "BoltzTraP2, band interpolation and Boltzmann transport, 3 runs (12 atoms, 14 bands): from 6 s (172 irreducible k-points) to 11 s (1,262 irreducible k-points) on 4 vCPUs (Intel Xeon), summing to 24 s.", "BoltzTraP2, band interpolation and Boltzmann transport (12 atoms, 14 bands, 3,604 irreducible k-points): 26 s on 32 vCPUs (AMD EPYC).", "Together these used 12 vCPU-hours."]}}